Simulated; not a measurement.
{"formula": "Ca4CuIn3", "space_group": "P4/mmm", "property": "electric field gradients and quadrupole couplings", "method": {"name": "r²SCAN", "program": "dft", "known_error": "In our tests on 74 crystals, 83 quadrupole couplings of various elements lay typically 10% from the measured ones, and within 25% four times in five, though small ones can be far off."}, "notes": ["The gradients are for atoms at rest. Vzz is the tensor's principal value of largest size. A coupling is the size of eQVzz/h, for the isotope's tabulated quadrupole moment Q (Stone, IAEA, INDC(NDS)-0833, 2021). A site's number counts its element's sites in the structure's order.", "Spin–orbit coupling is left out, which can move the gradients at and beside In. In our tests it moved some heavy elements' by next to nothing, and Bi's in Bi₂Se₃ by over half."], "caution": "Some of these results are doubtful; see the notes after them.", "values": {"sites": {"Ca1": {"Vzz_1e21_V_per_m2": null}, "Ca2": {"Vzz_1e21_V_per_m2": null}, "Cu": {"Vzz_1e21_V_per_m2": -0.55, "asymmetry": 0.0, "Vzz_axis": "along c", "isotope": "63Cu", "quadrupole_coupling_size_MHz": 2.95, "highest_NQR_line_MHz": 1.47}, "In1": {"Vzz_1e21_V_per_m2": null}, "In2": {"Vzz_1e21_V_per_m2": -4.67, "asymmetry": 0.0, "isotope": "115In", "quadrupole_coupling_size_MHz": 87.1, "highest_NQR_line_MHz": 14.5}}}, "structure": {"cell": {"a": 3.701, "c": 15.63}, "sites": [["Ca", "2g", 0, 0, 0.1093], ["Ca", "2g", 0, 0, 0.3703], ["Cu", "1c", 0.5, 0.5, 0], ["In", "1d", 0.5, 0.5, 0.5], ["In", "2h", 0.5, 0.5, 0.2403]], "relaxed_in": "r²SCAN", "starting_structure": "a calculated one from the Alexandria database"}, "ground_state": {"method": "r²SCAN", "program": "dft", "energy_above_hull_meV_per_atom": 62, "magnetic_order": "none"}, "notes_on_the_results": {"notes": ["In 10²¹ V/m², Vzz comes out as +0.05 (asymmetry 0.00) at Ca1, +0.01 (asymmetry 0.00) at Ca2 and −0.25 (asymmetry 0.00) at In1. That isn't given as a value, since it changes much with the k-points.", "At Cu, a coarser mesh of k-points changes the gradient by 14%.", "By Löwdin's projections, Cu's d orbitals hold 9.79 electrons, and dxy + dx²−y² − (dxz + dyz)/2 − dz² is −0.01, with z along the axis of Vzz. These counts move charge from anions to cations, so they compare only between sites with like neighbours, and to about 0.03 electron. A positive imbalance makes Vzz more positive, but uneven p orbitals, which aren't counted, often outweigh it.", "At In2, a coarser mesh of k-points may change the gradient by up to a quarter, or by 0.04 × 10²¹ V/m² where it is small."]}, "run_times": {"this_property": ["r²SCAN single point with electric field gradients (8 atoms, 1,936 k-points): 18 s on 16 vCPUs (AMD EPYC).", "r²SCAN single point with electric field gradients (8 atoms, 864 k-points): 22 s on 4 vCPUs (AMD EPYC).", "r²SCAN single point (8 atoms, 392 k-points): 21 s on 4 vCPUs (AMD EPYC).", "Together these used 7.7 vCPU-minutes."]}}